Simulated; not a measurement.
{"formula": "ZnGeO3", "space_group": "R3c", "property": "large polarons", "method": {"name": "r²SCAN, by Fröhlich's model and Feynman's solution of it, from the band masses, the Born charges and the vibrations at Γ", "program": "dft", "known_error": "In our tests on six simple semiconductors and halides, the electrons' coupling lay within 20% of the value that follows from measurements in five (listed by Devreese, arXiv:cond-mat/0004497) and was half of it in CuCl (whose measured phonon we took from memory), and holes, edges of d or f bands and compounds of Pb, Bi or Po weren't tested."}, "notes": ["Masses are in electron masses, at the polar phonons' energy from each band edge, and α is the Fröhlich coupling. The model leaves out short-range forces, which can trap a carrier whatever its α.", "The remaining notes are on the crystal's structure and ground state.", "The gap of an oxide of Zn, Cd, In or tetravalent Sn in r²SCAN is often half the real one."], "caution": "Some of these results are doubtful; see the notes after them.", "values": {"electron_frohlich_coupling": 1.23, "electron_polaron_binding_meV": 92, "electron_polaron_mass_m_e": 0.32, "hole_frohlich_coupling": 4.32, "hole_polaron_binding_meV": 338, "hole_polaron_mass_m_e": 9.8, "mean_longitudinal_polar_phonon_meV": 74}, "structure": {"cell": {"a": 5.016, "c": 13.052}, "sites": [["Zn", "6a", 0, 0, 0], ["Ge", "6a", 0, 0, 0.2238], ["O", "18b", 0.0542, 0.345, 0.2967]], "relaxed_in": "r²SCAN", "starting_structure": "a calculated one from the Open Quantum Materials Database"}, "ground_state": {"method": "r²SCAN", "program": "dft", "energy_above_hull_meV_per_atom": 81, "magnetic_order": "none"}, "notes_on_the_results": {"notes": ["ε∞ is 4.30 and ε₀ is 18.0, and 1/ε∞ − 1/ε₀, as a mean over directions, is 0.175. The longitudinal polar modes that screen most lie between 42 and 92 meV.", "Electrons, at Γ: the conductivity mass is 0.26, and α uses ⟨√m⟩² = 0.26. Summed over the polar modes, α is 1.23, and with a mean phonon of 74 meV the length √(ħ/2mω) is 14.1 Å. The polaron is bound by 91.8 meV, and its mass is 0.32.", "Holes, at Γ: the conductivity mass is 3.2, and α uses ⟨√m⟩² = 3.2, over 2 bands. Summed over the polar modes, α is 4.32, and with a mean phonon of 73 meV the length √(ħ/2mω) is 4.1 Å. The polaron is bound by 338 meV, and its mass is 9.8. The bands' mixing, which is left out, would make the polaron heavier. By direction and band, the masses run from about 1.1 to 7.0 or more, so one mass stands for them only roughly. So heavy a carrier, with so short a length, may really be a small polaron, which this model doesn't describe.", "The remaining notes are on the crystal's structure and ground state.", "Another structure of this formula, one from the Materials Project in space group R-3, lies 65 meV per atom below the crystal."]}, "run_times": {"this_property": ["r²SCAN DFPT Γ-point phonons, permittivity and Born charges with their ground state (10 atoms, 162 k-points, 648-point k-mesh for the field's response in a reduced basis): 3.2 min on 16 vCPUs (Intel Xeon).", "r²SCAN single point with band energies (10 atoms, 98 k-points, bands at 56 k-points): 11 s on 4 vCPUs (AMD EPYC).", "Together these used 53 vCPU-minutes."]}}